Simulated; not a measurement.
{"material": "amorphous Sn₆₇Zn₃₃ oxide", "family": "amorphous oxide semiconductors", "design": {"base": "Sn", "second": "Zn", "second_percent": 33, "third": null, "third_percent": 0, "fourth": null, "fourth_percent": 0}, "nominal_atomic_percent": {"O": 62.55, "Sn": 25.09, "Zn": 12.36}, "method": "One cell of this glass, which learned potentials quenched from the melt and DFT then relaxed. One cell's values scatter about the glass's. Springs kept the hot anions from pairing. So fast a quench leaves more disorder than a real glass has, and the composition may really crystallise or unmix. VASP then calculated the cells in r²SCAN+rVV10 at one k-point, without spin. A learned potential proposes how the ions follow a strain or a field, and directions in which it slides are pinned. That can leave one cell's modulus a fifth too high. The moduli are Voigt's averages, an upper bound. Neighbours are counted within 1.32 times the cation's usual distance to its three nearest anions, and their means are over the cations. The mean bond length averages each kind of bond's median. The formation energy is from the elements' crystals and molecules, with no correction. The electrons' responses are plain r²SCAN's. The spectrum is of independent electrons on a finer mesh, with the empty bands raised by HSE06's shift. Tauc's line is fitted where α is 30,000 to 200,000 per cm, and no gap is given where it ends well below the cells' lowest transitions. The index is at 633 nm, from ε∞ in a finite field, with that spectrum's dispersion.", "check_against_measurements": {"summary": "Against measurements on dense films and bulk glasses of oxides and oxynitrides, this method's mean error, and its root-mean-square error in a change, were: density 1% low and 5% (45 cases); Young's modulus 18% low and 21% (29 cases); index 1% high and 3% (34 cases); dielectric constant κ 3% low and 37% (76 cases); Tauc gap 13% low and 23% (31 cases, and 1 with no value). Over amorphous materials of all sorts, they were 1% high and 2% for 50 bond lengths, and 1% high and 13% for 53 coordination numbers. No formation energy or thermal conductivity was compared.", "properties": {"density": {"bar": "met", "least_change_taken_as_resolved": "12%"}, "Young's modulus": {"bar": "missed, with an error in a change of 21% (23% among films), against a bar of 11% and 64% for predicting no change", "least_change_taken_as_resolved": "26%"}, "refractive index": {"bar": "missed, with an error in a change of 4.1% among films, against a bar of 3.5% and 19% for predicting no change", "least_change_taken_as_resolved": "7%"}, "dielectric constant κ": {"bar": "missed, with an error in a change of 37% (45% among films), against a bar of 15% and 90% for predicting no change", "least_change_taken_as_resolved": "57%"}, "mean bond length": {"bar": "missed, with an error in a change of 2.7% among films, against a bar of 2% and 22% for predicting no change", "least_change_taken_as_resolved": "4%"}, "mean coordination number": {"bar": "missed, with an error in a change of 13% (15% among films), against a bar of 10% and 69% for predicting no change", "least_change_taken_as_resolved": "17%"}}}, "atoms_in_the_cell": {"O": 63, "Sn": 25, "Zn": 13}, "density_g_per_cm3": 6.406, "youngs_modulus_gpa": 129.698, "mean_coordination": 5.526, "mean_bond_length_angstrom": 2.059, "formation_energy_ev_per_atom": -1.722, "bulk_modulus_gpa": 113.166, "shear_modulus_gpa": 49.541, "failures": [], "structure_from_the_learned_potential": {"cubic_cell_side_angstrom": 10.792, "positions_angstrom": {"O": [[9.058, 2.309, 9.988], [4.04, 7.003, 2.162], [2.4, 1.631, 4.9], [7.582, 4.382, 4.423], [5.214, 2.008, 4.358], [1.045, 2.195, 7.177], [1.755, 4.971, 7.478], [9.302, 2.445, 7.337], [4.474, 10.598, 3.182], [1.305, 4.294, 4.824], [8.229, 5.069, 1.527], [2.663, 7.408, 7.158], [4.608, 8.312, 10.672], [9.566, 10.583, 5.38], [6.93, 1.34, 8.077], [5.336, 6.303, 5.851], [2.615, 5.917, 10.489], [7.96, 7.551, 5.523], [3.389, 3.454, 0.165], [6.653, 4.135, 7.16], [5.425, 5.631, 0.333], [6.502, 7.031, 3.065], [4.771, 8.641, 7.923], [10.266, 7.752, 8.213], [6.316, 9.316, 1.508], [1.328, 9.767, 7.041], [9.906, 5.61, 3.552], [10.353, 3.285, 1.583], [2.032, 4.749, 2.421], [7.811, 7.495, 0.178], [3.651, 2.704, 8.368], [9.828, 2.511, 4.301], [1.147, 0.424, 9.699], [1.914, 8.33, 9.72], [4.459, 0.144, 9.833], [9.76, 10.755, 8.256], [8.388, 4.832, 9.428], [6.523, 2.943, 10.224], [7.267, 10.232, 3.873], [9.099, 8.434, 2.44], [7.63, 2.369, 2.454], [6.852, 9.887, 6.84], [4.179, 5.585, 8.471], [7.532, 10.545, 10.206], [4.27, 0.236, 6.426], [0.466, 10.43, 3.352], [2.434, 9.396, 4.691], [2.556, 2.043, 2.377], [0.838, 3.378, 9.882], [4.583, 4.116, 2.867], [2.974, 6.311, 4.634], [4.075, 3.846, 5.653], [8.923, 0.366, 1.705], [0.344, 7.44, 5.192], [7.154, 7.219, 8.407], [0.887, 7.381, 2.142], [5.601, 1.241, 1.092], [2.569, 10.087, 1.523], [5.059, 8.75, 5.193], [10.301, 9.115, 0.044], [9.928, 5.099, 6.541], [7.436, 1.489, 5.389], [10.23, 6.197, 10.684]], "Sn": [[7.692, 3.149, 8.499], [10.73, 3.359, 6.009], [2.61, 4.197, 9.176], [10.768, 1.747, 8.872], [8.398, 9.376, 0.807], [1.093, 6.136, 3.709], [8.98, 3.879, 2.936], [2.927, 3.353, 3.928], [3.503, 5.581, 6.541], [6.226, 3.341, 5.451], [7.607, 1.474, 0.483], [6.421, 7.88, 6.743], [0.442, 9.437, 5.176], [3.703, 5.129, 1.308], [5.93, 7.391, 1.117], [4.754, 7.073, 4.028], [8.353, 0.46, 6.943], [4.532, 10.228, 0.937], [3.313, 9.247, 6.522], [8.839, 6.81, 9.296], [2.501, 0.247, 3.348], [0.435, 9.479, 8.981], [8.737, 0.824, 3.716], [5.636, 0.037, 4.868], [3.621, 7.417, 9.187]], "Zn": [[9.436, 6.645, 1.769], [5.93, 10.471, 8.692], [5.531, 2.462, 2.502], [9.929, 4.221, 10.733], [7.785, 8.355, 3.807], [3.02, 1.821, 6.788], [7.015, 4.66, 0.172], [1.392, 2.917, 1.137], [1.118, 7.068, 0.225], [8.66, 5.819, 5.288], [0.671, 9.332, 1.675], [4.589, 2.075, 10.005], [0.499, 6.525, 7.024]]}}, "structure_relaxed_by_dft": {"cubic_cell_side_angstrom": 10.775, "positions_angstrom": {"O": [[9.04, 2.3, 9.981], [4.033, 7.001, 2.161], [2.378, 1.621, 4.885], [7.573, 4.38, 4.413], [5.199, 1.999, 4.343], [1.042, 2.18, 7.173], [1.75, 4.959, 7.466], [9.275, 2.447, 7.325], [4.457, 10.556, 3.174], [1.303, 4.283, 4.818], [8.235, 5.06, 1.516], [2.665, 7.394, 7.137], [4.606, 8.296, 10.659], [9.545, 10.56, 5.383], [6.898, 1.342, 8.06], [5.341, 6.281, 5.845], [2.612, 5.911, 10.47], [7.967, 7.551, 5.527], [3.384, 3.446, 0.167], [6.631, 4.129, 7.146], [5.414, 5.619, 0.333], [6.506, 7.005, 3.063], [4.766, 8.633, 7.915], [10.245, 7.749, 8.194], [6.309, 9.301, 1.511], [1.329, 9.757, 7.037], [9.893, 5.599, 3.557], [10.347, 3.269, 1.585], [2.027, 4.742, 2.416], [7.797, 7.477, 0.177], [3.645, 2.704, 8.347], [9.822, 2.505, 4.301], [1.134, 0.432, 9.71], [1.915, 8.325, 9.698], [4.434, 0.141, 9.826], [9.738, 10.74, 8.246], [8.374, 4.825, 9.4], [6.5, 2.936, 10.206], [7.261, 10.22, 3.852], [9.103, 8.428, 2.434], [7.62, 2.372, 2.449], [6.837, 9.876, 6.807], [4.182, 5.575, 8.458], [7.514, 10.528, 10.18], [4.263, 0.236, 6.411], [0.441, 10.43, 3.354], [2.418, 9.382, 4.681], [2.575, 2.034, 2.365], [0.824, 3.382, 9.86], [4.583, 4.132, 2.872], [2.97, 6.299, 4.627], [4.073, 3.836, 5.639], [8.918, 0.363, 1.698], [0.341, 7.428, 5.184], [7.146, 7.227, 8.4], [0.88, 7.37, 2.143], [5.604, 1.225, 1.106], [2.543, 10.058, 1.516], [5.039, 8.726, 5.177], [10.273, 9.098, 0.033], [9.91, 5.091, 6.549], [7.428, 1.497, 5.371], [10.228, 6.187, 10.657]], "Sn": [[7.668, 3.149, 8.486], [10.715, 3.355, 6.007], [2.605, 4.189, 9.164], [10.741, 1.747, 8.863], [8.375, 9.36, 0.803], [1.092, 6.123, 3.707], [8.975, 3.872, 2.932], [2.921, 3.342, 3.921], [3.501, 5.565, 6.531], [6.219, 3.337, 5.433], [7.596, 1.472, 0.484], [6.414, 7.871, 6.731], [0.432, 9.422, 5.174], [3.694, 5.126, 1.306], [5.926, 7.375, 1.119], [4.758, 7.039, 4.023], [8.329, 0.465, 6.934], [4.516, 10.21, 0.943], [3.309, 9.232, 6.503], [8.831, 6.797, 9.281], [2.486, 0.241, 3.334], [0.433, 9.47, 8.971], [8.743, 0.818, 3.71], [5.629, 0.034, 4.85], [3.619, 7.405, 9.174]], "Zn": [[9.439, 6.639, 1.763], [5.906, 10.445, 8.681], [5.532, 2.482, 2.487], [9.908, 4.219, 10.725], [7.789, 8.343, 3.805], [3.023, 1.812, 6.767], [7.002, 4.643, 0.181], [1.4, 2.905, 1.122], [1.127, 7.067, 0.229], [8.651, 5.815, 5.282], [0.638, 9.322, 1.678], [4.58, 2.071, 9.983], [0.5, 6.522, 7.022]]}}, "run_times": ["melt and quench on the learned potential PET-MAD-S 1.6, 6 runs (99 to 101 atoms): 2,217 to 5,783 s each on 16 vCPUs (AMD EPYC, Intel Xeon).", "r²SCAN+rVV10 relaxation in VASP, 6 runs (99 to 101 atoms): 583 to 1,154 s each on 16 vCPUs (AMD EPYC, Intel Xeon).", "r²SCAN response to a field in VASP, 4 runs (99 to 101 atoms): 1,616 to 3,401 s each on 16 vCPUs (AMD EPYC, Intel Xeon).", "r²SCAN+rVV10 force constants in VASP, 4 runs (99 to 101 atoms): 1,285 to 1,820 s each on 16 vCPUs (AMD EPYC, Intel Xeon).", "r²SCAN+rVV10 elastic constants in VASP, 6 runs (99 to 101 atoms): 2,351 to 3,590 s each on 16 vCPUs (AMD EPYC, Intel Xeon).", "HSE06 levels in VASP, 4 runs (99 to 101 atoms): 233 to 288 s each on 16 vCPUs (AMD EPYC, Intel Xeon).", "r²SCAN optical spectrum in VASP, 4 runs (99 to 101 atoms): 1,143 to 2,188 s each on 16 vCPUs (AMD EPYC, Intel Xeon)."]}